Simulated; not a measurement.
{"material": "P6₃/mmc Cr₂AlC(10-10) on R-3m PtCoO₂(01-12)", "family": "joints between two conductors", "design": {"substrate": "PtCoO2", "film": "Cr2AlC", "fit": 1}, "method": "One abrupt interface between two stoichiometric slabs in vacuum, at 0 K, with the film strained to the substrate. Indices are on the axes of each space group's standard setting. Each crystal was relaxed beforehand in r²SCAN+rVV10 in VASP. The learned potential PET-MAD ranked its faces and endings, and with D3 chose the arrangement, and but for magnetic metals and some other magnets set the film's thinning and inner displacements and each slab's far face, which DFT holds as they are. r²SCAN+rVV10 in our DFT code (PAW, 480 eV, dipole correction) relaxed up to 6 Å on each side of the interface, and the same atoms of each slab alone, for up to three pairs of endings. The values are those of the pair with the highest work of separation less the cost of its two cuts, which is the potential's less what the bare slabs gain in DFT.", "check_against_measurements": {"summary": "The works were compared with published values for 30 pairs. The 6 pairs of solid elements, whose values rest on estimated surface energies, were 0.27 J/m² off (root mean square), but the 24 of a metal on a carbide, nitride or boride, mostly measured as liquid drops and then raised by 28% (the median by which the solid metals' calculated surface energies exceed their liquids' measured surface tensions), were 1.3 J/m² too high on average, and their differences hardly beat predicting none (1.15 against 1.26 J/m²). The work functions of 41 faces, nearly all of elements, were 0.31 eV off, and 0.11 eV too low on average. Works between other compounds, and the distance, are unchecked. About a fifth of the library was added after this comparison: most of its magnets, ordered alloys and semimetals, every crystal of over 24 atoms, and those with Pr, Nd or a noble gas.", "properties": {"work of separation": {"bar": "missed, with an error in a change of 1.18 J/m², against a bar of 0.45 and 1.44 for predicting no change", "least_change_taken_as_resolved": "1.45 J/m²"}, "contact potential": {"bar": "missed, with an error in a change of 0.41 eV, against a bar of 0.30 and 0.82 for predicting no change", "least_change_taken_as_resolved": "0.45 eV"}}}, "warnings": ["Cr₂AlC is taken to have no magnetic order, and so has no spin here, whether or not r²SCAN would give it a moment.", "Nothing tests how far the two crystals would react in time, or whether this interface could be grown. Other faces, endings or oxygen contents can give very different values."], "substrate": {"formula": "PtCoO2", "space_group": "R-3m", "lattice_lengths_A": [2.815, 2.815, 17.819], "face": "(01-12)", "cells_in_the_ending": 1, "outer_planes_before_relaxing": "O, PtCo at 0.5 Å, O at 1.1 Å, O at 2.4 Å", "on_the_relaxed_bare_face": "each element's outermost atom lies at a depth of 0.0 Å for O, 0.5 Å for Co and 0.6 Å for Pt", "bare_work_function_eV": 5.08}, "film": {"formula": "Cr2AlC", "space_group": "P6_3/mmc", "lattice_lengths_A": [2.824, 2.824, 12.603], "face": "(10-10)", "cells_in_the_ending": 1, "outer_planes_before_relaxing": "Al, Cr₂ at 0.8 Å, C₂ at 1.6 Å, Cr₂Al at 2.4 Å", "on_the_relaxed_bare_face": "each element's outermost atom lies at a depth of 0.0 Å for Al, 1.0 Å for Cr and 1.4 Å for C", "note": "The lattice lengths are the unstrained crystal's, and the bare levels the strained film's.", "bare_work_function_eV": 4.44}, "fit": "1 cell of Cr₂AlC(10-10) on 2 of PtCoO₂(01-12), with [1-210] along [2-1-10], in 34.7 Å² and 80 atoms; the film is strained by −0.3% and −2.3% in the plane and +1.5% along its normal", "values": {"work_of_separation_J_per_m2": 2.55, "shortest_distance_across_A": 1.91, "contact_potential_eV": -0.64}, "standard_errors": {}, "definitions": {"work_of_separation_J_per_m2": "The energy to part the interface into two relaxed slabs, with the film still strained.", "shortest_distance_across_A": "The shortest distance between an atom of the substrate and one of the film.", "contact_potential_eV": "The film's work function less the substrate's, on the bare faces that join."}, "search": ["the learned potential PET-MAD, with D3's dispersion, relaxed 32 placings, and has a work of separation of 2.68 J/m² for this one", "PtCoO₂ ends, before relaxing and in one cell of its face, in O, PtCo at 0.5 Å, O at 1.1 Å, O at 2.4 Å", "Cr₂AlC ends, before relaxing and in one cell of its face, in Al, Cr₂ at 0.8 Å, C₂ at 1.6 Å, Cr₂Al at 2.4 Å"], "other_endings": [], "bonding": "shortest distance across 1.91 Å (Cr–O, the film's atom first); contacts within 1.17 times their covalent radii and 0.7 Å of both atoms' shortest: Cr–O 5.8 per nm² at 1.91–1.97 Å, Al–Co 2.9 per nm² at 2.52 Å, Al–Pt 5.8 per nm² at 2.55 Å, Cr–Pt 2.9 per nm² at 2.66 Å", "structure": {"cell_A": [[2.815, 0.0, 0.0], [0.0, 12.316, 0.0], [0.0, 0.0, 38.4]], "symbols": "O Co Pt O O Co Pt O O Co Pt O O Co Pt O O Co Pt O O Co Pt O O Co Pt O O Co Pt O O Co Pt O O Co Pt O Al Cr Cr C C Cr Cr Al Cr Cr Al C C Cr Cr Al Cr Cr Al C C Cr Cr Al Cr Cr Al C C Cr Cr Al Cr Cr Al C C Cr Cr Al", "substrate_atoms": 40, "positions_from_the_learned_potential_A": [[1.41, 2.41, 7.08], [0.0, 3.49, 7.59], [1.41, 0.53, 7.64], [1.41, 4.72, 8.05], [0.0, 3.09, 9.4], [1.41, 4.24, 9.9], [2.81, 1.15, 9.94], [0.0, 5.38, 10.43], [1.41, 3.73, 11.72], [0.0, 4.87, 12.25], [1.41, 1.79, 12.25], [1.41, 6.02, 12.76], [0.0, 4.36, 14.06], [1.41, 5.52, 14.58], [2.82, 2.42, 14.56], [0.0, 0.5, 15.15], [1.41, 5.02, 16.39], [0.0, 12.31, 16.99], [1.41, 3.04, 16.86], [1.41, 1.13, 17.54], [1.41, 8.57, 7.08], [0.0, 9.65, 7.59], [1.41, 6.69, 7.64], [1.41, 10.88, 8.05], [0.0, 9.25, 9.4], [1.41, 10.4, 9.9], [2.81, 7.31, 9.94], [0.0, 11.53, 10.43], [1.41, 9.89, 11.72], [0.0, 11.03, 12.25], [1.41, 7.95, 12.25], [1.41, 12.18, 12.79], [0.0, 10.54, 14.07], [1.41, 11.67, 14.62], [2.81, 8.59, 14.57], [0.0, 6.67, 15.09], [1.41, 11.15, 16.47], [0.0, 6.16, 17.02], [1.41, 9.22, 16.95], [1.41, 7.29, 17.53], [0.0, 10.38, 31.32], [1.41, 0.05, 30.4], [1.41, 8.38, 30.4], [0.0, 7.18, 29.95], [2.81, 1.25, 29.95], [1.41, 2.17, 28.99], [1.41, 6.26, 28.98], [1.41, 10.37, 28.92], [0.0, 0.14, 28.2], [0.0, 8.29, 28.2], [2.82, 4.22, 28.26], [1.41, 7.24, 27.37], [1.41, 1.2, 27.37], [0.0, 2.23, 26.53], [0.0, 6.2, 26.53], [0.0, 10.37, 26.55], [1.41, 0.09, 25.75], [1.41, 8.34, 25.75], [1.41, 4.21, 25.71], [2.81, 7.3, 24.93], [0.0, 1.14, 24.93], [1.41, 2.19, 24.1], [1.41, 6.25, 24.09], [1.41, 10.37, 24.13], [0.0, 0.06, 23.33], [0.0, 8.37, 23.33], [2.82, 4.22, 23.28], [1.41, 7.33, 22.47], [1.41, 1.1, 22.49], [0.0, 2.14, 21.62], [0.0, 6.31, 21.59], [0.0, 10.37, 21.67], [1.41, 0.05, 20.93], [1.41, 8.38, 20.91], [1.41, 4.21, 20.9], [0.0, 7.52, 19.96], [0.0, 0.94, 19.98], [1.41, 2.03, 19.29], [1.41, 6.43, 19.23], [0.0, 4.21, 18.65]], "relaxed_positions_A": [[1.41, 2.41, 7.08], [0.0, 3.49, 7.59], [1.41, 0.53, 7.64], [1.41, 4.72, 8.05], [0.0, 3.09, 9.4], [1.41, 4.24, 9.9], [2.81, 1.15, 9.94], [0.0, 5.38, 10.43], [1.41, 3.73, 11.72], [0.0, 4.87, 12.25], [1.41, 1.79, 12.25], [1.41, 6.02, 12.76], [0.0, 4.37, 14.05], [1.41, 5.53, 14.58], [2.82, 2.41, 14.54], [0.0, 0.5, 15.15], [1.41, 5.02, 16.37], [0.0, 12.31, 17.01], [1.41, 3.02, 16.84], [1.41, 1.13, 17.53], [1.41, 8.57, 7.08], [0.0, 9.65, 7.59], [1.41, 6.69, 7.64], [1.41, 10.88, 8.05], [0.0, 9.25, 9.4], [1.41, 10.4, 9.9], [2.81, 7.31, 9.94], [0.0, 11.53, 10.43], [1.41, 9.89, 11.72], [0.0, 11.03, 12.25], [1.41, 7.95, 12.25], [1.41, 12.18, 12.78], [0.0, 10.53, 14.07], [1.41, 11.66, 14.63], [2.82, 8.59, 14.57], [0.0, 6.68, 15.1], [1.41, 11.14, 16.47], [0.0, 6.14, 17.01], [1.41, 9.2, 16.94], [1.41, 7.27, 17.55], [0.0, 10.37, 31.36], [1.41, 0.05, 30.44], [1.41, 8.37, 30.45], [0.0, 7.17, 30.0], [2.82, 1.25, 29.99], [1.41, 2.17, 29.03], [1.41, 6.26, 29.03], [1.41, 10.37, 28.97], [0.0, 0.14, 28.24], [0.0, 8.29, 28.25], [2.82, 4.21, 28.3], [1.41, 7.24, 27.41], [1.41, 1.19, 27.42], [0.0, 2.23, 26.58], [0.0, 6.2, 26.58], [0.0, 10.37, 26.59], [1.41, 0.09, 25.79], [1.41, 8.34, 25.79], [1.41, 4.21, 25.76], [2.82, 7.29, 24.98], [0.0, 1.13, 24.98], [1.41, 2.18, 24.14], [1.41, 6.24, 24.13], [1.41, 10.37, 24.14], [0.0, 0.07, 23.37], [0.0, 8.35, 23.37], [2.82, 4.21, 23.29], [1.41, 7.32, 22.5], [1.41, 1.11, 22.5], [0.0, 2.15, 21.64], [0.0, 6.28, 21.63], [0.0, 10.37, 21.64], [1.41, 0.05, 20.96], [1.41, 8.36, 20.94], [1.41, 4.22, 20.87], [0.0, 7.48, 19.98], [0.0, 0.94, 19.98], [1.41, 2.01, 19.3], [1.41, 6.42, 19.25], [0.0, 4.19, 18.61]], "largest_force_eV_per_A": 0.023}, "run_times": ["structure search with the learned potential PET-MAD and D3 (80 atoms): 139 s on 16 vCPUs (Intel Xeon).", "r²SCAN+rVV10 relaxation of a slab in our DFT code, 3 runs (40 to 80 atoms): 30 to 208 s each on 16 vCPUs (AMD EPYC, Intel Xeon).", "r²SCAN+rVV10 single point of a slab in our DFT code, 3 runs (40 to 80 atoms): 50 to 285 s each on 16 vCPUs (AMD EPYC)."]}